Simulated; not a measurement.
{"formula": "Pd2Au4Bi3", "space_group": "C2/m", "property": "Mössbauer parameters", "of": {"nucleus": "197Au"}, "method": {"name": "r²SCAN", "program": "dft", "known_error": "Those of linear gold(I) were 11 to 38% too small, and those of square-planar gold(III) up to 1.9 mm/s off, most of all where the measured one is near zero."}, "notes": ["Spin–orbit coupling is left out, which can move the gradients at and beside Au and Bi. In our tests it moved some heavy elements' by next to nothing, and Bi's in Bi₂Se₃ by over half."], "values": {"sites": {"Au1": {"isomer_shift_mm_per_s": null, "quadrupole_splitting_mm_per_s": -0.98, "Vzz_1e21_V_per_m2": -9.2, "asymmetry": 0.07, "Vzz_axis": "along its bonds to Bi and Pd"}, "Au2": {"isomer_shift_mm_per_s": null, "quadrupole_splitting_mm_per_s": -0.73, "Vzz_1e21_V_per_m2": -6.88, "asymmetry": 0.13, "Vzz_axis": "along its bonds to Au and Bi"}}}, "structure": {"cell": {"a": 9.479, "b": 3.745, "c": 11.376, "beta": 113.11}, "sites": [["Pd", "4i", 0.3344, 0, 0.7773], ["Au", "4i", 0.3288, 0, 0.1107], ["Au", "4i", 0.3313, 0, 0.4436], ["Bi", "2a", 0, 0, 0], ["Bi", "4i", 0.0034, 0, 0.6768]], "relaxed_in": "r²SCAN", "starting_structure": "a calculated one from the Alexandria database"}, "ground_state": {"method": "r²SCAN", "program": "dft", "energy_above_hull_meV_per_atom": 134, "magnetic_order": "none"}, "notes_on_the_results": {"notes": ["The parameters are for atoms at rest. Velocities are for the γ ray of 77.3 keV. The splitting has the sign of eQVzz, for the ground level's tabulated quadrupole moment Q of +547 mb (Stone, IAEA, INDC(NDS)-0833, 2021). A site's number counts its element's sites in the structure's order.", "At Au1 the isomer shift comes out as +1.70 mm/s.", "At Au2 the isomer shift comes out as +1.23 mm/s.", "By Löwdin's projections in the DFT code, Au1's d orbitals hold 9.71 electrons, and dxy + dx²−y² − (dxz + dyz)/2 − dz² is +0.03, with z along the axis of Vzz; Au2's d orbitals hold 9.74 electrons, and dxy + dx²−y² − (dxz + dyz)/2 − dz² is +0.03, with z along the axis of Vzz. These counts move charge from anions to cations, so they compare only between sites with like neighbours, and to about 0.03 electron. A positive imbalance makes Vzz more positive, but uneven p orbitals, which aren't counted, often outweigh it.", "The isomer shift is against a source in Pt, from the density at the nucleus by a straight line that is fitted to the measured shifts of 12 sites. It misses those by nearly a fifth of their range, so the shift isn't given as a value."]}, "run_times": {"this_property": ["r²SCAN single point with electric field gradients (9 atoms, 2,304 k-points): 2.8 min on 16 vCPUs (Intel Xeon).", "r²SCAN single point with electric field gradients on a coarser k-mesh as a check (9 atoms, 972 k-points): 3.0 min on 4 vCPUs (Intel Xeon).", "r²SCAN single point (9 atoms, 540 k-points): 13 s on 16 vCPUs (AMD EPYC).", "Together these used 60 vCPU-minutes."]}}